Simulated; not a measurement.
{"formula": "K3ScU2O9", "space_group": "P-3m1", "property": "band gap", "method": {"name": "HSE06, without phonons or spin–orbit coupling, but for the values that name the coupling", "program": "dft", "known_error": "In our three tests on gaps that end in an empty f level, HSE06 without spin–orbit coupling lay 0 to 1.1 eV above the measured optical gap."}, "notes": ["The change that spin–orbit coupling makes to the gap is from HSE06 made self-consistent with it."], "structure": {"cell": {"a": 5.933, "c": 7.28}, "sites": [["K", "1a", 0, 0, 0], ["K", "2d", "1/3", "2/3", 0.3393], ["Sc", "1b", 0, 0, 0.5], ["U", "2d", "1/3", "2/3", 0.8234], ["O", "3e", 0.5, 0, 0], ["O", "6i", 0.169, 0.831, 0.6685]], "relaxed_in": "r²SCAN", "starting_structure": "a calculated one from the Alexandria database"}, "values": {"band_gap_eV": 3.64, "gap_type": "indirect", "valence_top_at": "K", "conduction_bottom_at": "A", "least_direct_gap_eV": 3.72, "least_direct_gap_at": "K", "band_gap_with_spin_orbit_eV": 3.29, "least_direct_gap_with_spin_orbit_eV": 3.36}, "ground_state": {"method": "r²SCAN", "program": "dft", "energy_above_hull_meV_per_atom": 6, "band_gap_eV": 2.08, "band_gap_with_spin_orbit_eV": 1.8, "magnetic_order": "none"}, "run_times": {"this_property": ["HSE06 single point with band energies (15 atoms, 4×4×4 k-mesh, bands at 3 k-points): 41 s on 16 vCPUs (Intel Xeon).", "HSE06 single point (15 atoms, 18 k-points): 19 s on 16 vCPUs (Intel Xeon).", "HSE06+SOC single point (15 atoms, 18 k-points): 2.3 min on 16 vCPUs (Intel Xeon).", "Together these used 53 vCPU-minutes."]}}